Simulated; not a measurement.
{"film": "amorphous GeO₂", "guest": "Hf", "method": "Plane-wave PAW DFT in our DFT code, at Γ, in fixed periodic cells with one added atom of the guest. Many starts were proposed by a learned potential, and r²SCAN found every structure here, with a cutoff of 330 eV, coarse grids and a held total spin. Energies are single points at those structures, with a free spin and the program's search for lower electronic states, in r²SCAN, r²SCAN+rVV10 and PBEsol at 570 eV, and in HSE06 and DD-PBE0 at 510 eV. (The cutoffs are smooth, and the program's warnings quote their upper ends, 10% higher.) Another method may prefer another site, spin or path than r²SCAN's. DD-PBE0 is PBE0 with 1/ε∞ of exact exchange, here 0.4. A full shell with a wide gap was tested for a magnetic state only in r²SCAN. There is no spin–orbit coupling, and no thermal or zero-point term. A cell's highest filled and lowest empty Kohn–Sham levels are given where they lie at the guest, shifted for its images, which can put them outside the gap.", "cells": "The film is modelled by 6 periodic cells, with no surface, which were chosen from 11 for a low energy and a wide gap. First the learned potential PET-MAD-S 1.6 quenched them from the melt at a median rate of about 60 K/ps, with springs to keep hot anions from pairing. r²SCAN, in an earlier build of our DFT code, then aged each by keeping whichever of over 100 local disturbances lowered it, and r²SCAN+rVV10 relaxed it to zero stress. This record uses 2 of them.", "check_against_measurements": "We found no measured energy of solution or charge level to check these against. Ten ions' bonds in silica, two silicate glasses and As₂Se₃ were a mean of 3.7% from those in X-ray absorption, and mostly too long, which missed our mark of 3%. The measured ions have compensating charges nearby, which these lack, and six are in a glass of another composition.", "known_errors": "Cells scatter by a median 0.14 eV, and in 10 trials another seed's first search moved the stablest energy by a mean of 0.15 eV (each about 6% of a typical one), and at worst by 0.65 eV. In cells four times as large, 9 energies at charge +1 moved by a mean of 0.02 eV (about 1%), 16 at +2 by 0.10 eV (2%), and 10 at higher charges by 0.25 eV (5%), and at worst by 0.53 eV. About a tenth of charged sites have a potential that is centred away from the guest, and can be further off. VASP's r²SCAN, at the same structures, differed from 21 energies of solution by a mean of 0.04 eV (1.5%). A search twice as hard found a site over 0.1 eV lower for 16 of 81 charges, and ended that much higher for 3. Real films have rarer and deeper sites, and other defects, than a few small cells do, and their density may differ.", "film_alone": {"atoms_in_a_cell": {"Ge": 36, "O": 72}, "density_g_per_cm3": 3.45, "r²SCAN_permittivity_at_Γ_as_a_median_of_three_cells": {"static": 5.12, "optical": 2.5}, "gap_at_Γ_eV": {"r²SCAN": 4.08, "r²SCAN+rVV10": 4.04, "PBEsol": 3.39, "HSE06": 5.33, "DD-PBE0": 7.73}}, "definitions": "An energy of solution is that of moving one atom from its own crystal (hcp Hf, relaxed in each semilocal method on a dense mesh), or from the vacuum, to the lowest site found in a cell. Any electrons go to or from the middle of that method's gap. A real contact sets another Fermi level, and each eV higher adds the charge × 1 eV, so a negative energy needn't mean that the metal dissolves. A charge is the whole cell's, and needn't be the guest's oxidation state. Its images are corrected by Kumagai and Oba's scheme. Charges from 0 to +3 were tried. A learned potential relaxed over 100 starts in a cell, in its voids and its bonds, and at each charge r²SCAN relaxed the lowest few and some others. The guest replaces no atom, so a slow reaction with the film could end lower. A charge has values only if r²SCAN leaves no loose electron, hole or spin in the film in at least half of the cells, though the film's own bonds may take up or give a pair of electrons. A level under 0 or over the gap lies in a band. Two of the film's atoms count as bonded up to 0.33 Å over their covalent radii's sum, unless both are Si, Ge, B or P and they share two or more N, O or C neighbours. A bond is listed as broken or made only if their distance also changes by over 0.5 Å, and a metal's contacts with metals, Si or Ge aren't listed.", "stablest_charge_at_mid-gap": {"r²SCAN": "+2", "r²SCAN+rVV10": "+2", "PBEsol": "+2", "HSE06": "+2", "DD-PBE0": "+2"}, "its_mean_energy_of_solution_eV": {"from_its_crystal": {"r²SCAN": -5.7, "r²SCAN+rVV10": -5.8, "PBEsol": -5.57}, "from_the_free_atom": {"r²SCAN": -12.06, "r²SCAN+rVV10": -12.48, "PBEsol": -12.63, "HSE06": -12.08, "DD-PBE0": -12.34}}, "references'_moments_μB": {"the_free_atom": 2.0}, "mean_charge_levels_over_the_valence_edge_eV": {"r²SCAN": {"+3/+2": -0.26, "+2/0": 2.24}, "r²SCAN+rVV10": {"+3/+2": -0.24, "+2/0": 2.22}, "PBEsol": {"+3/+2": -0.57, "+2/0": 1.96}, "HSE06": {"+3/+2": 0.49, "+2/0": 3.2}, "DD-PBE0": {"+3/+2": 1.88, "+2/0": 4.63}}, "methods_agree_on": {"the_stablest_charge": true, "the_sign_from_its_crystal": true, "the_sign_from_the_free_atom": true}, "by_charge": {"0": {"mean_from_its_crystal_eV": {"r²SCAN": -5.31, "r²SCAN+rVV10": -5.39, "PBEsol": -5.05}, "mean_from_the_free_atom_eV": {"r²SCAN": -11.67, "r²SCAN+rVV10": -12.07, "PBEsol": -12.11, "HSE06": -11.01, "DD-PBE0": -10.8}, "r²SCAN_lowest_sites": {"cell 1": {"from_its_crystal_eV": -5.26, "film's_bonds_changed": {"broken": {"Ge–O": 3}}, "neighbours_Å": "O 1.90, O 1.97, O 2.01, O 2.15, O 2.18", "guest's_Bader_charge_e": 2.7, "cell's_moment_μB": 0, "highest_filled_level": {"over_the_film's_valence_edge_eV": 1.44, "share_on_the_guest": 0.01}, "atoms_within_3.6_Å_of_the_guest_xyz": "O -1.70 -0.14 -0.84; O 1.10 1.52 -0.60; O 1.01 -1.48 -0.91; O -0.91 0.96 1.70; O -0.07 -1.43 1.64; O -0.38 0.13 -3.04; Ge -1.35 -0.64 2.98; Ge -2.11 -0.36 -2.60; Ge 0.69 -2.46 -2.29; Ge -0.09 -3.18 1.39"}, "cell 2": {"from_its_crystal_eV": -5.37, "film's_bonds_changed": {"broken": {"Ge–O": 3}}, "neighbours_Å": "O 1.97, O 1.97, O 1.97, O 2.13, O 2.15, O 2.38", "guest's_Bader_charge_e": 2.72, "cell's_moment_μB": 0, "atoms_within_3.6_Å_of_the_guest_xyz": "O 1.95 -0.09 0.22; O -0.90 1.64 0.60; O 0.00 0.45 -1.92; O -1.85 -1.05 -0.17; O -0.32 -1.07 1.84; O 0.34 -2.33 -0.33; Ge -1.14 -2.60 0.92; Ge 0.99 -0.25 -3.15; O 1.58 2.10 2.10; Ge -1.85 2.09 1.96; Ge 3.08 -0.72 1.36; Ge -2.58 -1.60 -1.68; Ge 0.05 -3.01 -1.94; Ge 0.78 -1.59 3.11"}}}, "+1": {"mean_from_its_crystal_eV": {"r²SCAN": -5.12, "r²SCAN+rVV10": -5.26, "PBEsol": -4.82}, "mean_from_the_free_atom_eV": {"r²SCAN": -11.48, "r²SCAN+rVV10": -11.95, "PBEsol": -11.88, "HSE06": -10.94, "DD-PBE0": -10.95}, "r²SCAN_lowest_sites": {"cell 1": {"from_its_crystal_eV": -5.2, "charge_correction_in_that_eV": 0.33, "film's_bonds_changed": {"broken": {"Ge–O": 4}, "made": {"Ge–O": 1}}, "neighbours_Å": "O 1.95, O 1.98, O 2.00, O 2.15, O 2.25, O 2.38", "guest's_Bader_charge_e": 2.71, "cell's_moment_μB": 1.0, "guest's_Hirshfeld_moment_μB": 0.01, "highest_filled_level": {"over_the_film's_valence_edge_eV": 0.96, "share_on_the_guest": 0.01}, "lowest_empty_level": {"over_the_film's_valence_edge_eV": 2.64, "share_on_the_guest": 0.01}, "atoms_within_3.6_Å_of_the_guest_xyz": "O -0.05 -1.00 1.68; O 0.08 -1.48 -1.31; O -1.61 1.18 -0.09; O 1.17 1.41 1.12; O 2.16 -0.01 -0.62; O 0.16 1.39 -1.92; Ge -1.29 2.31 -1.37; Ge 2.85 1.06 0.64; O -2.41 -2.03 -0.56; Ge -1.02 -2.87 -1.28; Ge 0.52 2.05 2.84; Ge 2.74 -0.92 -2.06; Ge 0.47 -1.22 3.31; Ge 0.43 0.62 -3.50"}, "cell 2": {"from_its_crystal_eV": -5.04, "charge_correction_in_that_eV": 0.34, "film's_bonds_changed": {"broken": {"Ge–O": 2}}, "neighbours_Å": "O 1.92, O 1.93, O 2.19, O 2.21, O 2.22, O 2.31, O 2.41", "guest's_Bader_charge_e": 2.73, "cell's_moment_μB": 1.0, "guest's_Hirshfeld_moment_μB": 0.01, "highest_filled_level": {"over_the_film's_valence_edge_eV": 0.86, "share_on_the_guest": 0.01}, "lowest_empty_level": {"over_the_film's_valence_edge_eV": 2.29, "share_on_the_guest": 0.01}, "atoms_within_3.6_Å_of_the_guest_xyz": "O 1.20 0.38 -1.46; O 1.27 0.43 1.39; O -1.16 -1.67 -0.83; O -1.92 -0.04 1.08; O -0.56 2.06 0.62; O 0.42 -2.03 1.02; O -1.77 0.65 -1.50; Ge -2.86 -0.67 -0.54; Ge -1.84 1.56 1.94; Ge -0.65 -3.11 0.02; Ge 1.51 0.79 -3.11; Ge 2.70 0.30 2.30; Ge -1.47 0.46 -3.22"}}}, "+2": {"mean_from_its_crystal_eV": {"r²SCAN": -5.7, "r²SCAN+rVV10": -5.8, "PBEsol": -5.57}, "mean_from_the_free_atom_eV": {"r²SCAN": -12.06, "r²SCAN+rVV10": -12.48, "PBEsol": -12.63, "HSE06": -12.08, "DD-PBE0": -12.34}, "r²SCAN_lowest_sites": {"cell 1": {"from_its_crystal_eV": -5.54, "charge_correction_in_that_eV": 1.19, "film's_bonds_changed": {"broken": {"Ge–O": 2}, "made": {"Ge–O": 1}}, "neighbours_Å": "O 1.91, O 1.94, O 2.08, O 2.13, O 2.20", "guest's_Bader_charge_e": 2.71, "cell's_moment_μB": 0, "atoms_within_3.6_Å_of_the_guest_xyz": "O -1.73 0.81 0.12; O 1.18 0.06 -1.54; O 0.93 -0.84 1.66; O -0.45 -2.08 0.00; O 0.87 1.87 0.78; Ge 0.25 -2.72 1.74; Ge 2.94 -0.01 -1.52; O -2.32 -1.40 -1.95; Ge 2.22 2.59 -0.21; Ge -1.77 -2.76 -1.03; O -0.63 1.28 3.13; Ge 0.76 2.17 2.58; Ge -3.37 0.99 0.71"}, "cell 2": {"from_its_crystal_eV": -5.86, "charge_correction_in_that_eV": 1.25, "film's_bonds_changed": {"broken": {"Ge–O": 2}, "made": {"Ge–O": 1}}, "neighbours_Å": "O 1.92, O 1.93, O 2.12, O 2.23, O 2.33, O 2.42, O 2.65", "guest's_Bader_charge_e": 2.73, "cell's_moment_μB": 0, "atoms_within_3.6_Å_of_the_guest_xyz": "O 0.33 0.28 -1.87; O 0.30 -1.90 0.16; O 1.85 1.01 0.26; O -0.37 2.10 0.66; O -1.67 -0.45 1.57; O -2.25 -0.41 -0.78; O 0.75 -0.26 2.53; Ge -2.82 -1.44 0.57; Ge 1.36 2.90 0.38; Ge -0.78 -1.08 2.96; Ge -0.56 -3.21 0.95; Ge 3.48 0.26 0.07; Ge -3.14 1.11 -1.15; Ge -1.91 2.63 1.39"}}}, "+3": {"mean_from_its_crystal_eV": {"r²SCAN": -3.41, "r²SCAN+rVV10": -3.54, "PBEsol": -3.3}, "mean_from_the_free_atom_eV": {"r²SCAN": -9.77, "r²SCAN+rVV10": -10.22, "PBEsol": -10.36, "HSE06": -9.9, "DD-PBE0": -10.35}, "r²SCAN_lowest_sites": {"cell 1": {"from_its_crystal_eV": -3.42, "charge_correction_in_that_eV": 2.52, "film's_bonds_changed": {"broken": {"Ge–O": 2}, "made": {"Ge–O": 1}}, "neighbours_Å": "O 1.85, O 1.93, O 2.14, O 2.19, O 2.20", "guest's_Bader_charge_e": 2.7, "cell's_moment_μB": 1.0, "guest's_Hirshfeld_moment_μB": 0.01, "highest_filled_level": {"over_the_film's_valence_edge_eV": -1.11, "share_on_the_guest": 0.01}, "lowest_empty_level": {"over_the_film's_valence_edge_eV": 0.43, "share_on_the_guest": 0.02}, "atoms_within_3.6_Å_of_the_guest_xyz": "O 1.62 0.88 0.20; O -0.94 0.98 -1.36; O 0.72 -1.59 -1.24; O -1.34 0.92 1.47; O 0.05 -1.05 1.94; Ge -0.87 0.10 3.01; O 1.00 0.38 -3.16; Ge 2.56 2.30 -0.28; Ge 0.65 -1.35 -3.11; Ge -1.47 1.01 -3.01; O 2.10 -2.61 1.03; Ge 1.60 -3.09 -0.56"}, "cell 2": {"from_its_crystal_eV": -3.39, "charge_correction_in_that_eV": 2.41, "film's_bonds_changed": {"broken": {"Ge–O": 4}, "made": {"Ge–O": 3}}, "neighbours_Å": "O 1.92, O 1.93, O 1.96, O 2.20, O 2.32, O 2.93", "guest's_Bader_charge_e": 2.7, "cell's_moment_μB": 1.0, "guest's_Hirshfeld_moment_μB": 0.01, "lowest_empty_level": {"over_the_film's_valence_edge_eV": 0.14, "share_on_the_guest": 0.01}, "atoms_within_3.6_Å_of_the_guest_xyz": "O 1.41 1.30 -0.12; O -1.62 0.39 -0.97; O -0.85 -0.31 1.74; O 0.30 -2.18 -0.03; O 0.95 -0.74 -1.98; O -1.08 2.55 0.96; Ge 1.33 -2.42 -1.53; Ge -2.39 -1.02 2.08; Ge -3.29 0.17 -0.58; Ge 1.79 2.53 -1.33; Ge -1.24 -3.28 -0.04; O -2.36 -2.40 -1.09"}}}}, "doubts": ["Some of these results are doubtful; see the notes after them."], "notes_on_the_results": {"doubts": ["At charge +1 in cell 1, the program questions the state or energy in r²SCAN, r²SCAN+rVV10 and PBEsol (unconfirmed_state).", "At charge +1 in cell 2, the program questions the state or energy in r²SCAN, r²SCAN+rVV10 and PBEsol (unconfirmed_state)."]}, "run_times": ["the guest's starting places, by geometry alone, 2 runs: 9 to 10 s each on 4 vCPUs (AMD EPYC 9755).", "relaxations with a learned potential, and not DFT, 16 runs (109 atoms): 3 to 24 s each on one shared H100.", "relaxations at each charge, in r²SCAN at the searches' cutoff, in our DFT code, 2 runs (109 atoms): 141 to 185 s each on one H100.", "single points in r²SCAN, then r²SCAN+rVV10, then PBEsol, with the search for lower states, in our DFT code, 10 runs (108 to 109 atoms): 54 to 850 s each on 8 vCPUs (AMD EPYC, AMD EPYC 9755).", "single points in HSE06, then DD-PBE0, with the search for lower states, in our DFT code, 2 runs (108 atoms): 15 s each on one H200.", "single points in HSE06, then DD-PBE0, with the search for lower states, in our DFT code, 8 runs (109 atoms): 32 to 75 s each on one H100.", "relaxations of the film with the guest taken out, in r²SCAN at the searches' cutoff, in our DFT code, 2 runs (108 atoms): 1,389 to 1,462 s each on 4 vCPUs (AMD EPYC 9755).", "single points in r²SCAN, with the search for lower states, in our DFT code, 2 runs (108 atoms): 70 to 251 s each on 8 vCPUs (AMD EPYC 9755).", "the free atom in r²SCAN, in our DFT code (1 atoms): 132 s on 8 vCPUs (AMD EPYC).", "the free atom in r²SCAN+rVV10, in our DFT code (1 atoms): 177 s on 8 vCPUs (AMD EPYC).", "the free atom in PBEsol, in our DFT code (1 atoms): 54 s on 8 vCPUs (AMD EPYC).", "the free atom in HSE06, in our DFT code (1 atoms): 108 s on 8 vCPUs (AMD EPYC).", "the free atom in DD-PBE0, in our DFT code (1 atoms): 268 s on 8 vCPUs (AMD EPYC 9755).", "the guest's own crystal, relaxed in r²SCAN, in our DFT code (2 atoms): 23 s on 8 vCPUs (AMD EPYC).", "the guest's own crystal, relaxed in r²SCAN+rVV10, in our DFT code (2 atoms): 26 s on 8 vCPUs (AMD EPYC).", "the guest's own crystal, relaxed in PBEsol, in our DFT code (2 atoms): 13 s on 8 vCPUs (AMD EPYC)."]}